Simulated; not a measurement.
{"formula": "BaAg2MnBr8", "space_group": "P-1", "property": "effective masses", "method": {"name": "r²SCAN+U+rVV10 without spin–orbit coupling or phonons, as the bare bands' conductivity masses, averaged over each edge's carriers at 300 K", "program": "The DFT code and BoltzTraP2 26.3.1"}, "notes": ["A carrier's mass is the harmonic mean over directions.", "The distance to the next band is the least at one k-point, among the states within 0.1 eV of the edge.", "The moments are held in their order, which a real crystal may have lost at 300 K. Another order, even of nearly the same energy, can halve or double a heavy mass.", "Values are capped at 50 mₑ. A heavier mass is only rough, and the interpolation's noise can make it far too light.", "These masses can depend strongly on the U, and with the same U two codes differed by a quarter in one of our tests. Real carriers in such a crystal may hop as small polarons, which are left out.", "The remaining notes are on the crystal's structure and ground state.", "In our tests on five chlorides and bromides, the gap in r²SCAN with a U was up to 1.5 eV too narrow.", "r²SCAN+U+rVV10 can choose the wrong magnetic order, or give one to a crystal that really has none."], "caution": "Some of these results are doubtful; see the notes after them.", "structure": {"cell": {"a": 6.278, "b": 6.798, "c": 8.986, "alpha": 90.13, "beta": 96.72, "gamma": 109.45}, "sites": [["Ag", "2i", -0.0312, 0.5034, 0.2757], ["Ba", "1a", 0, 0, 0], ["Mn", "1b", 0, 0, 0.5], ["Br", "2i", 0.2607, 0.7681, 0.4754], ["Br", "2i", 0.2337, 0.2737, 0.3062], ["Br", "2i", 0.2698, 0.2458, 0.7312], ["Br", "2i", 0.2945, 0.7011, 0.9599]], "relaxed_in": "r²SCAN+U+rVV10 (U = 1.7 eV on Mn)", "starting_structure": "a calculated one from the Alexandria database"}, "values": {"electron_mass_mₑ": 1.9, "electron_masses_by_direction_mₑ": {"at 23° from [101]": 0.74, "at 8° from the normal to the ac plane": 7.5, "at 2° from [10−1]": 16}, "electron_mass_within_layers_mₑ": 3.5, "electron_density_of_states_mass_mₑ": 4.4, "effective_density_of_conduction_states_at_300_K_per_cm3": 2.3e+20, "distance_to_the_next_conduction_band_of_its_spin_eV": 0.08, "hole_mass_mₑ": 8.4, "hole_masses_by_direction_mₑ": {"at 8° from b": 4.3, "at 21° from [101]": 9.1, "at 11° from [10−1]": "over 50"}, "hole_mass_within_layers_mₑ": 7.3, "hole_density_of_states_mass_mₑ": 8.4, "effective_density_of_valence_states_at_300_K_per_cm3": 6.1e+20, "distance_to_the_next_valence_band_of_its_spin_eV": 0.06}, "ground_state": {"method": "r²SCAN+U+rVV10", "program": "dft", "energy_above_hull_meV_per_atom": 63, "magnetic_order": "antiferromagnetic"}, "notes_on_the_results": {"notes": ["Holes: 4.30 mₑ at 8° from b, 9.10 at 21° from [101] and 80 at 11° from [10−1], with a harmonic mean of 8.45. Within the layers the mass runs from 4.33 mₑ at 3° from b to 23.8 at 3° from c, with a harmonic mean of 7.33. Their density-of-states mass, with all bands and valleys, is 8.37 mₑ. At the edge's own wavevector, the next band of its spin lies 0.16 eV lower. Among the states within 0.1 eV of the edge, that vertical distance falls to about 0.06 eV.", "The gap of these bands, 0.26 eV, is well under HSE06's, 0.97, so their edges may be other states than the real ones, or have other shapes.", "The real crystal may be a metal, without these band edges.", "The magnetic cell is twice as large as the crystal's primitive cell. That folds the bands, so the next band can be the same one, brought from another wavevector.", "The remaining notes are on the crystal's structure and ground state.", "The crystal's relaxation moved far from the starting structure."], "on_the_method": {"known_error": "We have no test on magnets or on bands as narrow as its holes', whose masses depend strongly on the functional and the U, and whose real carriers often hop as small polarons."}}, "run_times": {"this_property": ["r²SCAN+U+rVV10 single point with band energies, 9 runs (24 atoms, 144 k-points, spin-polarised): from 2.3 min (bands at 2 k-points) to 5.5 min (bands at 160 k-points) on 16 vCPUs (Intel Xeon), summing to 35 min.", "BoltzTraP2, band interpolation and Boltzmann transport (24 atoms, 12 bands, 671 irreducible k-points): 26 s on 4 vCPUs (Intel Xeon).", "Together these used 9.4 vCPU-hours."]}}